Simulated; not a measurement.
{"formula": "ZrNiAs", "space_group": "P6_3/mmc", "property": "plasma frequency and Fermi velocity", "method": {"name": "r²SCAN", "program": "The DFT code and BoltzTraP2 26.3.1", "known_error": "In our tests on 28 metals, its plasma frequencies missed the measured ones by 13% in the median and were mostly too high, most of all in the magnets Fe and FeSn, at 1.7 and 2.6 times the measured."}, "notes": ["BoltzTraP2 interpolated the bands from 2704 irreducible k-points. The sums over the Fermi surface are at 300 K, without spin–orbit coupling. The plasma frequency is Drude's, unscreened. All electrons are taken to have one mean free path λ, which isn't calculated. Correlations that make electrons heavier are left out."], "values": {"plasma_frequency_eV": 3.8, "rms_fermi_velocity_1e5_m_per_s": 3.39, "resistivity_times_mean_free_path_1e-16_ohm_m2": 13.3, "lowest_plasma_frequency_eV": 3.48, "highest_plasma_frequency_eV": 4.37, "resistivity_times_mean_free_path_along_best_axis_1e-16_ohm_m2": 11.2, "resistivity_times_mean_free_path_along_worst_axis_1e-16_ohm_m2": 14.7}, "structure": {"cell": {"a": 3.876, "c": 7.37}, "sites": [["Zr", "2a", 0, 0, 0], ["Ni", "2c", "1/3", "2/3", 0.25], ["As", "2d", "1/3", "2/3", 0.75]], "relaxed_in": "r²SCAN", "starting_structure": "a calculated one from the Alexandria database"}, "ground_state": {"method": "r²SCAN", "program": "dft", "energy_above_hull_meV_per_atom": 1, "magnetic_order": "none"}, "notes_on_the_results": {"notes": ["The plasma frequency is 3.48 eV in the ab plane and 4.37 along c, with a root mean square of 3.80. On their own k-mesh, these sums have 0.77 states per eV and atom at the Fermi level.", "The resistivity times λ is 14.7 × 10⁻¹⁶ Ω m² in the ab plane and 11.2 along c, with a harmonic mean of 13.3."]}, "run_times": {"this_property": ["r²SCAN single point with band energies, 6 runs (6 atoms, 600 k-points): from 19 s (bands at 76 k-points) to 30 s (bands at 320 k-points) on 4 vCPUs (Intel Xeon), summing to 2.4 min.", "r²SCAN single point with band energies, 4 runs (6 atoms, 600 k-points): from 16 s to 28 s (both of those: bands at 1,352 k-points) on 16 vCPUs (Intel Xeon), summing to 87 s.", "BoltzTraP2, band interpolation and Boltzmann transport, 5 runs (6 atoms, 6 bands): from 4 s (76 irreducible k-points) to 62 s (2,704 irreducible k-points) on 4 vCPUs (Intel Xeon), summing to 90 s.", "Together these used 39 vCPU-minutes."]}}